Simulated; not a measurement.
{"material": "amorphous Nb₀.₇Si₀.₃O₂.₃₅ on 4H-SiC", "family": "amorphous insulators on GaN and silicon carbide", "design": {"channel": "4H-SiC", "host": "Nb", "guest": "Si", "share": 0.3, "nitrogen": 0}, "what": "one periodic stack of amorphous Nb₀.₇Si₀.₃O₂.₃₅ and 4H-SiC(0001), with two interfaces", "formula": "Nb20C120H24O80Si129", "method": "Quenched from the melt with the learned potential PET-MAD, and partly relaxed in r²SCAN with the channel's inner planes held. The barriers use this stack's line-up, HSE06 edges for the channel, and dielectric-dependent PBE0 edges for the vibrating glass. The channel is two mirrored halves, whose backs are capped with hydrogen and face each other across a gap.", "check_against_measurements": {"summary": "Barriers for holes were compared with 18 photoemission values from three groups, mostly of simple oxides on GaN. A change of insulator within one group's values was 0.63 eV off, against 1.03 eV for predicting no change, but among the metal oxides alone it was hardly better than predicting no change. Barriers for electrons failed the same check (1.6 eV off, no better than no change), and oxynitrides, the interface's own dipole and the other properties are unchecked.", "properties": {"barrier for holes": {"bar": "missed, with an error in a change of 0.63 eV, where 0.5 was allowed and predicting no change gives 1.03", "least_change_taken_as_resolved": "0.65 eV"}}, "failed": {"barrier for electrons": "an error in a change of 1.63 eV, against a bar of 0.50 and 1.60 for predicting no change"}}, "known_limit": "Against 12 measured cases on GaN and SiC, ten of this method's conduction edges were within about 0.8 eV, as often high as low. MgO's was about 3 eV too low, and that of an oxide of Al and Ti 1.5 eV too high. So a change in the barrier for electrons between insulators was no better than predicting none.", "caveats": ["By our own rule, a cell is partly crystallised if its cations' strongest Bragg peak is over half a perfect crystal's. Glassy ones have 0.15 to 0.4 of it, and some lie between.", "The hybrid's gaps of these glasses can miss those of real films by about 2 eV either way. Silica's is 9.9 eV against a measured 8.9 (Afanas'ev and Stesmans, 2000), and MgO's barriers on GaN are 2.3 eV for holes and 0.1 for electrons, against a measured 1.2 and 2.8 (Supardan and colleagues, 2019)."], "quench_ps": 13.8, "partly_crystallised": false, "strongest_bragg_peak_of_the_cations": 0.366, "barriers_ev": {"electrons": 0.178, "holes": 2.399}, "r2scan_gap_at_one_k_point_ev": 2.263, "largest_force_left_ev_angstrom": 0.098, "structure_from_learned_potential": {"lattice_angstrom": [[9.228, 5.328, 0.0], [-9.228, 5.328, 0.0], [0.0, 0.0, 47.533]], "sites_fractional": [["Si", 0.9984, 0.506, 0.577], ["Si", 0.1654, 0.8349, 0.5737], ["Si", 0.0022, 0.0034, 0.5752], ["Si", 0.1664, 0.3388, 0.5757], ["Si", 0.3359, 0.6727, 0.5756], ["Si", 0.3368, 0.175, 0.5762], ["Si", 0.4983, 0.5062, 0.5773], ["Si", 0.6712, 0.8406, 0.5779], ["Si", 0.4939, 0.0084, 0.5783], ["Si", 0.6743, 0.3457, 0.578], ["Si", 0.8371, 0.6727, 0.5756], ["Si", 0.8313, 0.1661, 0.5781], ["C", 0.1676, 0.6687, 0.5628], ["C", 0.3316, 0.0052, 0.5626], ["C", 0.1685, 0.1725, 0.5636], ["C", 0.333, 0.5043, 0.5624], ["C", 0.5032, 0.8428, 0.5649], ["C", 0.5041, 0.341, 0.5642], ["C", 0.6673, 0.672, 0.5645], ["C", 0.8352, 0.004, 0.5633], ["C", 0.6662, 0.1717, 0.5653], ["C", 0.8355, 0.5064, 0.5623], ["C", 0.0006, 0.8376, 0.5617], ["C", 0.9969, 0.3355, 0.5647], ["Si", 0.1665, 0.6663, 0.5233], ["Si", 0.3335, 0.0011, 0.5232], ["Si", 0.1672, 0.1677, 0.5235], ["Si", 0.3333, 0.5005, 0.5233], ["Si", 0.501, 0.8356, 0.5243], ["Si", 0.5012, 0.335, 0.5241], ["Si", 0.6665, 0.6675, 0.5241], ["Si", 0.8333, 0.0005, 0.5236], ["Si", 0.6665, 0.1675, 0.5245], ["Si", 0.8334, 0.5008, 0.5233], ["Si", 0.9997, 0.8338, 0.5227], ["Si", 0.9988, 0.3334, 0.5241], ["C", 0.1667, 0.5, 0.5104], ["C", 0.3333, 0.8333, 0.5104], ["C", 0.1667, 1.0, 0.5104], ["C", 0.3333, 0.3333, 0.5104], ["C", 0.5, 0.6667, 0.5104], ["C", 0.5, 0.1667, 0.5104], ["C", 0.6667, 0.5, 0.5104], ["C", 0.8333, 0.8333, 0.5104], ["C", 0.6667, 1.0, 0.5104], ["C", 0.8333, 0.3333, 0.5104], ["C", 0.0, 0.6667, 0.5104], ["C", 0.0, 0.1667, 0.5104], ["Si", 0.1667, 0.5, 0.4706], ["Si", 0.3333, 0.8333, 0.4706], ["Si", 0.1667, 1.0, 0.4706], ["Si", 0.3333, 0.3333, 0.4706], ["Si", 0.5, 0.6667, 0.4706], ["Si", 0.5, 0.1667, 0.4706], ["Si", 0.6667, 0.5, 0.4706], ["Si", 0.8333, 0.8333, 0.4706], ["Si", 0.6667, 1.0, 0.4706], ["Si", 0.8333, 0.3333, 0.4706], ["Si", 0.0, 0.6667, 0.4706], ["Si", 0.0, 0.1667, 0.4706], ["C", 0.1667, 0.6667, 0.4573], ["C", 0.3333, 0.0, 0.4573], ["C", 0.1667, 0.1667, 0.4573], ["C", 0.3333, 0.5, 0.4573], ["C", 0.5, 0.8333, 0.4573], ["C", 0.5, 0.3333, 0.4573], ["C", 0.6667, 0.6667, 0.4573], ["C", 0.8333, 0.0, 0.4573], ["C", 0.6667, 0.1667, 0.4573], ["C", 0.8333, 0.5, 0.4573], ["C", 0.0, 0.8333, 0.4573], ["C", 0.0, 0.3333, 0.4573], ["Si", 0.1667, 0.6667, 0.4176], ["Si", 0.3333, 0.0, 0.4176], ["Si", 0.1667, 0.1667, 0.4176], ["Si", 0.3333, 0.5, 0.4176], ["Si", 0.5, 0.8333, 0.4176], ["Si", 0.5, 0.3333, 0.4176], ["Si", 0.6667, 0.6667, 0.4176], ["Si", 0.8333, 0.0, 0.4176], ["Si", 0.6667, 0.1667, 0.4176], ["Si", 0.8333, 0.5, 0.4176], ["Si", 0.0, 0.8333, 0.4176], ["Si", 0.0, 0.3333, 0.4176], ["C", 1.0, 0.5, 0.4045], ["C", 0.1667, 0.8333, 0.4045], ["C", 0.0, 0.0, 0.4045], ["C", 0.1667, 0.3333, 0.4045], ["C", 0.3333, 0.6667, 0.4045], ["C", 0.3333, 0.1667, 0.4045], ["C", 0.5, 0.5, 0.4045], ["C", 0.6667, 0.8333, 0.4045], ["C", 0.5, 1.0, 0.4045], ["C", 0.6667, 0.3333, 0.4045], ["C", 0.8333, 0.6667, 0.4045], ["C", 0.8333, 0.1667, 0.4045], ["Si", 1.0, 0.5, 0.3646], ["Si", 0.1667, 0.8333, 0.3646], ["Si", 0.0, 0.0, 0.3646], ["Si", 0.1667, 0.3333, 0.3646], ["Si", 0.3333, 0.6667, 0.3646], ["Si", 0.3333, 0.1667, 0.3646], ["Si", 0.5, 0.5, 0.3646], ["Si", 0.6667, 0.8333, 0.3646], ["Si", 0.5, 1.0, 0.3646], ["Si", 0.6667, 0.3333, 0.3646], ["Si", 0.8333, 0.6667, 0.3646], ["Si", 0.8333, 0.1667, 0.3646], ["C", 0.1667, 0.6667, 0.3514], ["C", 0.3333, 0.0, 0.3514], ["C", 0.1667, 0.1667, 0.3514], ["C", 0.3333, 0.5, 0.3514], ["C", 0.5, 0.8333, 0.3514], ["C", 0.5, 0.3333, 0.3514], ["C", 0.6667, 0.6667, 0.3514], ["C", 0.8333, 0.0, 0.3514], ["C", 0.6667, 0.1667, 0.3514], ["C", 0.8333, 0.5, 0.3514], ["C", 0.0, 0.8333, 0.3514], ["C", 0.0, 0.3333, 0.3514], ["H", 0.1667, 0.6667, 0.3289], ["H", 0.3333, 0.0, 0.3289], ["H", 0.1667, 0.1667, 0.3289], ["H", 0.3333, 0.5, 0.3289], ["H", 0.5, 0.8333, 0.3289], ["H", 0.5, 0.3333, 0.3289], ["H", 0.6667, 0.6667, 0.3289], ["H", 0.8333, 0.0, 0.3289], ["H", 0.6667, 0.1667, 0.3289], ["H", 0.8333, 0.5, 0.3289], ["H", 0.0, 0.8333, 0.3289], ["H", 0.0, 0.3333, 0.3289], ["Si", 0.0016, 0.5048, 0.9992], ["Si", 0.1654, 0.8368, 0.9991], ["Si", 0.9972, 0.0011, 0.0004], ["Si", 0.1568, 0.3284, 0.9979], ["Si", 0.3297, 0.6687, 0.9989], ["Si", 0.3293, 0.1669, 0.0], ["Si", 0.5008, 0.501, 0.9989], ["Si", 0.6648, 0.8325, 0.002], ["Si", 0.5035, 0.0004, 0.999], ["Si", 0.667, 0.3383, 0.9996], ["Si", 0.8332, 0.668, 0.0012], ["Si", 0.8331, 0.1686, 0.0031], ["C", 0.166, 0.6705, 0.0131], ["C", 0.3357, 0.0015, 0.012], ["C", 0.1641, 0.1678, 0.0134], ["C", 0.3299, 0.4984, 0.0104], ["C", 0.4971, 0.8328, 0.0134], ["C", 0.4979, 0.3337, 0.0128], ["C", 0.6647, 0.6663, 0.0138], ["C", 0.832, 0.0003, 0.0147], ["C", 0.6649, 0.1696, 0.013], ["C", 0.834, 0.5012, 0.0135], ["C", 0.9994, 0.8353, 0.0132], ["C", 0.9988, 0.3367, 0.0134], ["Si", 0.1665, 0.6676, 0.0527], ["Si", 0.334, 1.0, 0.0524], ["Si", 0.1663, 0.1673, 0.0528], ["Si", 0.3326, 0.4994, 0.0518], ["Si", 0.4988, 0.8331, 0.053], ["Si", 0.4995, 0.3334, 0.0527], ["Si", 0.6661, 0.6663, 0.0532], ["Si", 0.8335, 0.9999, 0.0537], ["Si", 0.6658, 0.1674, 0.053], ["Si", 0.8338, 0.5, 0.053], ["Si", 0.0001, 0.8336, 0.0529], ["Si", 0.0003, 0.3344, 0.053], ["C", 0.1667, 0.5, 0.0661], ["C", 0.3333, 0.8333, 0.0661], ["C", 0.1667, 1.0, 0.0661], ["C", 0.3333, 0.3333, 0.0661], ["C", 0.5, 0.6667, 0.0661], ["C", 0.5, 0.1667, 0.0661], ["C", 0.6667, 0.5, 0.0661], ["C", 0.8333, 0.8333, 0.0661], ["C", 0.6667, 1.0, 0.0661], ["C", 0.8333, 0.3333, 0.0661], ["C", 0.0, 0.6667, 0.0661], ["C", 0.0, 0.1667, 0.0661], ["Si", 0.1667, 0.5, 0.1059], ["Si", 0.3333, 0.8333, 0.1059], ["Si", 0.1667, 1.0, 0.1059], ["Si", 0.3333, 0.3333, 0.1059], ["Si", 0.5, 0.6667, 0.1059], ["Si", 0.5, 0.1667, 0.1059], ["Si", 0.6667, 0.5, 0.1059], ["Si", 0.8333, 0.8333, 0.1059], ["Si", 0.6667, 1.0, 0.1059], ["Si", 0.8333, 0.3333, 0.1059], ["Si", 0.0, 0.6667, 0.1059], ["Si", 0.0, 0.1667, 0.1059], ["C", 0.1667, 0.6667, 0.1192], ["C", 0.3333, 0.0, 0.1192], ["C", 0.1667, 0.1667, 0.1192], ["C", 0.3333, 0.5, 0.1192], ["C", 0.5, 0.8333, 0.1192], ["C", 0.5, 0.3333, 0.1192], ["C", 0.6667, 0.6667, 0.1192], ["C", 0.8333, 0.0, 0.1192], ["C", 0.6667, 0.1667, 0.1192], ["C", 0.8333, 0.5, 0.1192], ["C", 0.0, 0.8333, 0.1192], ["C", 0.0, 0.3333, 0.1192], ["Si", 0.1667, 0.6667, 0.1589], ["Si", 0.3333, 0.0, 0.1589], ["Si", 0.1667, 0.1667, 0.1589], ["Si", 0.3333, 0.5, 0.1589], ["Si", 0.5, 0.8333, 0.1589], ["Si", 0.5, 0.3333, 0.1589], ["Si", 0.6667, 0.6667, 0.1589], ["Si", 0.8333, 0.0, 0.1589], ["Si", 0.6667, 0.1667, 0.1589], ["Si", 0.8333, 0.5, 0.1589], ["Si", 0.0, 0.8333, 0.1589], ["Si", 0.0, 0.3333, 0.1589], ["C", 1.0, 0.5, 0.172], ["C", 0.1667, 0.8333, 0.172], ["C", 0.0, 0.0, 0.172], ["C", 0.1667, 0.3333, 0.172], ["C", 0.3333, 0.6667, 0.172], ["C", 0.3333, 0.1667, 0.172], ["C", 0.5, 0.5, 0.172], ["C", 0.6667, 0.8333, 0.172], ["C", 0.5, 1.0, 0.172], ["C", 0.6667, 0.3333, 0.172], ["C", 0.8333, 0.6667, 0.172], ["C", 0.8333, 0.1667, 0.172], ["Si", 1.0, 0.5, 0.2119], ["Si", 0.1667, 0.8333, 0.2119], ["Si", 0.0, 0.0, 0.2119], ["Si", 0.1667, 0.3333, 0.2119], ["Si", 0.3333, 0.6667, 0.2119], ["Si", 0.3333, 0.1667, 0.2119], ["Si", 0.5, 0.5, 0.2119], ["Si", 0.6667, 0.8333, 0.2119], ["Si", 0.5, 1.0, 0.2119], ["Si", 0.6667, 0.3333, 0.2119], ["Si", 0.8333, 0.6667, 0.2119], ["Si", 0.8333, 0.1667, 0.2119], ["C", 0.1667, 0.6667, 0.2252], ["C", 0.3333, 0.0, 0.2252], ["C", 0.1667, 0.1667, 0.2252], ["C", 0.3333, 0.5, 0.2252], ["C", 0.5, 0.8333, 0.2252], ["C", 0.5, 0.3333, 0.2252], ["C", 0.6667, 0.6667, 0.2252], ["C", 0.8333, 0.0, 0.2252], ["C", 0.6667, 0.1667, 0.2252], ["C", 0.8333, 0.5, 0.2252], ["C", 0.0, 0.8333, 0.2252], ["C", 0.0, 0.3333, 0.2252], ["H", 0.1667, 0.6667, 0.2477], ["H", 0.3333, 0.0, 0.2477], ["H", 0.1667, 0.1667, 0.2477], ["H", 0.3333, 0.5, 0.2477], ["H", 0.5, 0.8333, 0.2477], ["H", 0.5, 0.3333, 0.2477], ["H", 0.6667, 0.6667, 0.2477], ["H", 0.8333, 0.0, 0.2477], ["H", 0.6667, 0.1667, 0.2477], ["H", 0.8333, 0.5, 0.2477], ["H", 0.0, 0.8333, 0.2477], ["H", 0.0, 0.3333, 0.2477], ["O", 0.3002, 0.0534, 0.9121], ["O", 0.004, 0.8333, 0.9189], ["O", 0.2946, 0.7914, 0.8118], ["Nb", 0.4163, 0.1915, 0.7763], ["Si", 0.2625, 0.3549, 0.69], ["Si", 0.3986, 0.0992, 0.633], ["O", 0.497, 0.1058, 0.7978], ["O", 0.3706, 0.3072, 0.7048], ["Nb", 0.2539, 0.907, 0.883], ["Nb", 0.8354, 0.4318, 0.8154], ["O", 0.2447, 0.9989, 0.6506], ["O", 0.7638, 0.2057, 0.746], ["O", 0.3162, 0.6732, 0.9647], ["O", 0.7666, 0.0208, 0.9249], ["O", 0.3418, 0.6707, 0.61], ["O", 0.6784, 0.4577, 0.8175], ["O", 0.6715, 0.3644, 0.9652], ["O", 0.1722, 0.35, 0.6107], ["O", 0.0691, 0.8438, 0.8106], ["Si", 0.1395, 0.7472, 0.7975], ["Nb", 0.9984, 0.8734, 0.8454], ["O", 0.1661, 0.7671, 0.764], ["O", 0.9866, 0.5156, 0.611], ["Nb", 0.3164, 0.8974, 0.7368], ["Nb", 0.38, 0.7289, 0.84], ["Nb", 0.8485, 0.5305, 0.6372], ["O", 0.091, 0.1196, 0.9185], ["O", 0.6662, 0.8468, 0.9677], ["O", 0.0271, 0.5843, 0.8079], ["O", 0.6417, 0.9415, 0.8134], ["O", 0.2283, 0.6068, 0.8617], ["O", 0.689, 0.5028, 0.7154], ["Nb", 0.6527, 0.0644, 0.785], ["Si", 0.6787, 0.5124, 0.9525], ["Nb", 0.1644, 0.0116, 0.9405], ["O", 0.8227, 0.1408, 0.6127], ["O", 0.8266, 0.4734, 0.7717], ["O", 0.7007, 0.3744, 0.6118], ["Si", 0.7541, 0.9981, 0.6335], ["Nb", 0.8948, 0.6645, 0.9002], ["O", 0.5383, 0.0014, 0.9644], ["O", 0.999, 0.0075, 0.9661], ["O", 0.9438, 0.4998, 0.6666], ["O", 0.1551, 0.8265, 0.6081], ["O", 0.2817, 0.046, 0.7502], ["O", 0.5717, 0.7963, 0.8567], ["O", 0.5616, 0.2946, 0.7529], ["O", 0.8951, 0.4238, 0.8534], ["O", 0.9554, 0.4681, 0.7205], ["Si", 0.7859, 0.0715, 0.7331], ["O", 0.0736, 0.754, 0.8679], ["O", 0.1127, 0.227, 0.6756], ["O", 0.466, 0.0221, 0.6123], ["O", 0.162, 0.8528, 0.9648], ["O", 0.8737, 0.0063, 0.6571], ["O", 0.8179, 0.653, 0.9671], ["Nb", 0.7722, 0.3994, 0.7373], ["O", 0.3873, 0.3181, 0.7983], ["O", 0.9538, 0.2885, 0.9088], ["O", 0.6554, 0.9837, 0.7107], ["O", 0.3463, 0.1812, 0.6107], ["O", 0.207, 0.7292, 0.7085], ["O", 0.6898, 0.8574, 0.6125], ["O", 0.2075, 0.555, 0.6577], ["Nb", 0.6059, 0.0826, 0.6835], ["O", 0.3053, 0.1516, 0.9658], ["O", 0.0074, 0.9941, 0.6098], ["O", 0.1167, 0.3048, 0.9642], ["Si", 0.9375, 0.1371, 0.6814], ["O", 0.477, 0.938, 0.7569], ["O", 0.9886, 0.5601, 0.9087], ["O", 0.5121, 0.1893, 0.6579], ["O", 0.2006, 0.505, 0.913], ["O", 0.1608, 0.0152, 0.8618], ["Nb", 0.5647, 0.3786, 0.688], ["O", 0.8332, 0.7171, 0.8672], ["O", 0.6512, 0.2685, 0.7013], ["O", 0.559, 0.5724, 0.7675], ["O", 0.9541, 0.7374, 0.6579], ["O", 0.3954, 0.9174, 0.8612], ["O", 0.8597, 0.6857, 0.61], ["O", 0.3795, 0.4478, 0.6646], ["Nb", 0.5392, 0.5347, 0.8024], ["O", 0.2096, 0.4513, 0.7075], ["O", 0.4213, 0.9913, 0.7021], ["O", 0.8326, 0.2048, 0.6778], ["O", 0.531, 0.5063, 0.9647], ["Nb", 0.0525, 0.4257, 0.8764], ["O", 0.4051, 0.5967, 0.8174], ["O", 0.0847, 0.3081, 0.8581], ["Nb", 0.1695, 0.6197, 0.9353], ["Nb", 0.0601, 0.883, 0.6339], ["O", 0.477, 0.5126, 0.6112], ["O", 0.8724, 0.9549, 0.8415], ["Nb", 0.9725, 0.1767, 0.9351], ["O", 0.7113, 0.542, 0.9194], ["O", 0.2588, 0.7893, 0.9129], ["O", 0.9287, 0.1001, 0.7155], ["O", 0.7841, 0.2406, 0.8032], ["O", 0.0179, 0.5166, 0.9652], ["O", 0.8199, 0.1467, 0.9684], ["O", 0.6958, 0.7203, 0.8166], ["Nb", 0.3108, 0.5068, 0.6318], ["Nb", 0.1083, 0.5489, 0.6933], ["O", 0.6708, 0.491, 0.6579], ["Si", 0.7016, 0.853, 0.8336], ["Si", 0.6806, 0.9927, 0.9537], ["O", 0.7593, 0.9912, 0.7631], ["O", 0.6154, 0.9808, 0.6516]]}, "structure_after_r2scan": {"lattice_angstrom": [[9.228, 5.328, 0.0], [-9.228, 5.328, 0.0], [0.0, 0.0, 47.533]], "sites_fractional": [["Si", 0.9985, 0.5021, 0.5768], ["Si", 0.1649, 0.8316, 0.5737], ["Si", 0.0026, 0.9993, 0.575], ["Si", 0.1659, 0.3345, 0.5754], ["Si", 0.3351, 0.6687, 0.5758], ["Si", 0.3376, 0.1712, 0.5765], ["Si", 0.4986, 0.5025, 0.5769], ["Si", 0.6707, 0.8353, 0.5769], ["Si", 0.4933, 0.003, 0.5782], ["Si", 0.6735, 0.3411, 0.578], ["Si", 0.8367, 0.6688, 0.5759], ["Si", 0.8309, 0.1605, 0.5783], ["C", 0.1675, 0.6657, 0.5629], ["C", 0.3315, 0.0018, 0.5627], ["C", 0.1692, 0.1691, 0.5636], ["C", 0.3326, 0.5009, 0.5623], ["C", 0.5026, 0.8386, 0.5648], ["C", 0.5039, 0.3374, 0.5641], ["C", 0.6674, 0.6678, 0.5641], ["C", 0.8355, 0.0004, 0.563], ["C", 0.6661, 0.1675, 0.5656], ["C", 0.8351, 0.5028, 0.5624], ["C", 0.0, 0.8337, 0.5616], ["C", 0.9962, 0.3315, 0.5647], ["Si", 0.1665, 0.6658, 0.5233], ["Si", 0.3333, 0.0006, 0.5233], ["Si", 0.1674, 0.1671, 0.5236], ["Si", 0.3332, 0.5, 0.5233], ["Si", 0.5007, 0.8348, 0.5242], ["Si", 0.5011, 0.3343, 0.5241], ["Si", 0.6667, 0.6666, 0.5239], ["Si", 0.8335, 0.0001, 0.5235], ["Si", 0.6665, 0.1667, 0.5246], ["Si", 0.8334, 0.5003, 0.5234], ["Si", 0.9995, 0.833, 0.5228], ["Si", 0.9985, 0.3326, 0.5241], ["C", 0.1667, 0.5, 0.5104], ["C", 0.3333, 0.8333, 0.5104], ["C", 0.1667, 1.0, 0.5104], ["C", 0.3333, 0.3333, 0.5104], ["C", 0.5, 0.6667, 0.5104], ["C", 0.5, 0.1667, 0.5104], ["C", 0.6667, 0.5, 0.5104], ["C", 0.8333, 0.8333, 0.5104], ["C", 0.6667, 1.0, 0.5104], ["C", 0.8333, 0.3333, 0.5104], ["C", 0.0, 0.6667, 0.5104], ["C", 0.0, 0.1667, 0.5104], ["Si", 0.1667, 0.5, 0.4706], ["Si", 0.3333, 0.8333, 0.4706], ["Si", 0.1667, 1.0, 0.4706], ["Si", 0.3333, 0.3333, 0.4706], ["Si", 0.5, 0.6667, 0.4706], ["Si", 0.5, 0.1667, 0.4706], ["Si", 0.6667, 0.5, 0.4706], ["Si", 0.8333, 0.8333, 0.4706], ["Si", 0.6667, 1.0, 0.4706], ["Si", 0.8333, 0.3333, 0.4706], ["Si", 0.0, 0.6667, 0.4706], ["Si", 0.0, 0.1667, 0.4706], ["C", 0.1667, 0.6667, 0.4573], ["C", 0.3333, 0.0, 0.4573], ["C", 0.1667, 0.1667, 0.4573], ["C", 0.3333, 0.5, 0.4573], ["C", 0.5, 0.8333, 0.4573], ["C", 0.5, 0.3333, 0.4573], ["C", 0.6667, 0.6667, 0.4573], ["C", 0.8333, 0.0, 0.4573], ["C", 0.6667, 0.1667, 0.4573], ["C", 0.8333, 0.5, 0.4573], ["C", 0.0, 0.8333, 0.4573], ["C", 0.0, 0.3333, 0.4573], ["Si", 0.1667, 0.6667, 0.4176], ["Si", 0.3333, 0.0, 0.4176], ["Si", 0.1667, 0.1667, 0.4176], ["Si", 0.3333, 0.5, 0.4176], ["Si", 0.5, 0.8333, 0.4176], ["Si", 0.5, 0.3333, 0.4176], ["Si", 0.6667, 0.6667, 0.4176], ["Si", 0.8333, 0.0, 0.4176], ["Si", 0.6667, 0.1667, 0.4176], ["Si", 0.8333, 0.5, 0.4176], ["Si", 0.0, 0.8333, 0.4176], ["Si", 0.0, 0.3333, 0.4176], ["C", 1.0, 0.5, 0.4045], ["C", 0.1667, 0.8333, 0.4045], ["C", 0.0, 0.0, 0.4045], ["C", 0.1667, 0.3333, 0.4045], ["C", 0.3333, 0.6667, 0.4045], ["C", 0.3333, 0.1667, 0.4045], ["C", 0.5, 0.5, 0.4045], ["C", 0.6667, 0.8333, 0.4045], ["C", 0.5, 1.0, 0.4045], ["C", 0.6667, 0.3333, 0.4045], ["C", 0.8333, 0.6667, 0.4045], ["C", 0.8333, 0.1667, 0.4045], ["Si", 1.0, 0.5, 0.3646], ["Si", 0.1667, 0.8333, 0.3646], ["Si", 0.0, 0.0, 0.3646], ["Si", 0.1667, 0.3333, 0.3646], ["Si", 0.3333, 0.6667, 0.3646], ["Si", 0.3333, 0.1667, 0.3646], ["Si", 0.5, 0.5, 0.3646], ["Si", 0.6667, 0.8333, 0.3646], ["Si", 0.5, 1.0, 0.3646], ["Si", 0.6667, 0.3333, 0.3646], ["Si", 0.8333, 0.6667, 0.3646], ["Si", 0.8333, 0.1667, 0.3646], ["C", 0.1667, 0.6667, 0.3514], ["C", 0.3333, 0.0, 0.3514], ["C", 0.1667, 0.1667, 0.3514], ["C", 0.3333, 0.5, 0.3514], ["C", 0.5, 0.8333, 0.3514], ["C", 0.5, 0.3333, 0.3514], ["C", 0.6667, 0.6667, 0.3514], ["C", 0.8333, 0.0, 0.3514], ["C", 0.6667, 0.1667, 0.3514], ["C", 0.8333, 0.5, 0.3514], ["C", 0.0, 0.8333, 0.3514], ["C", 0.0, 0.3333, 0.3514], ["H", 0.1667, 0.6667, 0.3289], ["H", 0.3333, 0.0, 0.3289], ["H", 0.1667, 0.1667, 0.3289], ["H", 0.3333, 0.5, 0.3289], ["H", 0.5, 0.8333, 0.3289], ["H", 0.5, 0.3333, 0.3289], ["H", 0.6667, 0.6667, 0.3289], ["H", 0.8333, 0.0, 0.3289], ["H", 0.6667, 0.1667, 0.3289], ["H", 0.8333, 0.5, 0.3289], ["H", 0.0, 0.8333, 0.3289], ["H", 0.0, 0.3333, 0.3289], ["Si", 0.0016, 0.5011, 0.9995], ["Si", 0.1661, 0.8335, 0.9996], ["Si", 0.9975, 0.9971, 0.0002], ["Si", 0.157, 0.3246, 0.9982], ["Si", 0.3306, 0.6647, 0.9994], ["Si", 0.33, 0.1639, 0.9999], ["Si", 0.5015, 0.4982, 0.9989], ["Si", 0.6649, 0.8296, 0.0022], ["Si", 0.5039, 0.9975, 0.999], ["Si", 0.6673, 0.3349, 1.0], ["Si", 0.8331, 0.6648, 0.0013], ["Si", 0.833, 0.165, 0.003], ["C", 0.1667, 0.6676, 0.0131], ["C", 0.3363, 0.9992, 0.012], ["C", 0.1646, 0.1645, 0.0132], ["C", 0.3304, 0.495, 0.0106], ["C", 0.4972, 0.83, 0.0135], ["C", 0.4978, 0.3307, 0.0127], ["C", 0.6651, 0.664, 0.0139], ["C", 0.8328, 0.9976, 0.0146], ["C", 0.6654, 0.1669, 0.013], ["C", 0.8345, 0.4987, 0.0136], ["C", 0.9994, 0.832, 0.0132], ["C", 0.9988, 0.3333, 0.0134], ["Si", 0.1666, 0.6671, 0.0527], ["Si", 0.3343, 0.9997, 0.0524], ["Si", 0.1663, 0.1666, 0.0527], ["Si", 0.3327, 0.4985, 0.0519], ["Si", 0.4987, 0.8326, 0.053], ["Si", 0.4992, 0.3327, 0.0526], ["Si", 0.666, 0.666, 0.0532], ["Si", 0.8338, 0.9994, 0.0536], ["Si", 0.6658, 0.1669, 0.053], ["Si", 0.8339, 0.4996, 0.053], ["Si", 0.9998, 0.833, 0.0529], ["Si", 0.0001, 0.3337, 0.053], ["C", 0.1667, 0.5, 0.0661], ["C", 0.3333, 0.8333, 0.0661], ["C", 0.1667, 1.0, 0.0661], ["C", 0.3333, 0.3333, 0.0661], ["C", 0.5, 0.6667, 0.0661], ["C", 0.5, 0.1667, 0.0661], ["C", 0.6667, 0.5, 0.0661], ["C", 0.8333, 0.8333, 0.0661], ["C", 0.6667, 1.0, 0.0661], ["C", 0.8333, 0.3333, 0.0661], ["C", 0.0, 0.6667, 0.0661], ["C", 0.0, 0.1667, 0.0661], ["Si", 0.1667, 0.5, 0.1059], ["Si", 0.3333, 0.8333, 0.1059], ["Si", 0.1667, 1.0, 0.1059], ["Si", 0.3333, 0.3333, 0.1059], ["Si", 0.5, 0.6667, 0.1059], ["Si", 0.5, 0.1667, 0.1059], ["Si", 0.6667, 0.5, 0.1059], ["Si", 0.8333, 0.8333, 0.1059], ["Si", 0.6667, 1.0, 0.1059], ["Si", 0.8333, 0.3333, 0.1059], ["Si", 0.0, 0.6667, 0.1059], ["Si", 0.0, 0.1667, 0.1059], ["C", 0.1667, 0.6667, 0.1192], ["C", 0.3333, 0.0, 0.1192], ["C", 0.1667, 0.1667, 0.1192], ["C", 0.3333, 0.5, 0.1192], ["C", 0.5, 0.8333, 0.1192], ["C", 0.5, 0.3333, 0.1192], ["C", 0.6667, 0.6667, 0.1192], ["C", 0.8333, 0.0, 0.1192], ["C", 0.6667, 0.1667, 0.1192], ["C", 0.8333, 0.5, 0.1192], ["C", 0.0, 0.8333, 0.1192], ["C", 0.0, 0.3333, 0.1192], ["Si", 0.1667, 0.6667, 0.1589], ["Si", 0.3333, 0.0, 0.1589], ["Si", 0.1667, 0.1667, 0.1589], ["Si", 0.3333, 0.5, 0.1589], ["Si", 0.5, 0.8333, 0.1589], ["Si", 0.5, 0.3333, 0.1589], ["Si", 0.6667, 0.6667, 0.1589], ["Si", 0.8333, 0.0, 0.1589], ["Si", 0.6667, 0.1667, 0.1589], ["Si", 0.8333, 0.5, 0.1589], ["Si", 0.0, 0.8333, 0.1589], ["Si", 0.0, 0.3333, 0.1589], ["C", 1.0, 0.5, 0.172], ["C", 0.1667, 0.8333, 0.172], ["C", 0.0, 0.0, 0.172], ["C", 0.1667, 0.3333, 0.172], ["C", 0.3333, 0.6667, 0.172], ["C", 0.3333, 0.1667, 0.172], ["C", 0.5, 0.5, 0.172], ["C", 0.6667, 0.8333, 0.172], ["C", 0.5, 1.0, 0.172], ["C", 0.6667, 0.3333, 0.172], ["C", 0.8333, 0.6667, 0.172], ["C", 0.8333, 0.1667, 0.172], ["Si", 1.0, 0.5, 0.2119], ["Si", 0.1667, 0.8333, 0.2119], ["Si", 0.0, 0.0, 0.2119], ["Si", 0.1667, 0.3333, 0.2119], ["Si", 0.3333, 0.6667, 0.2119], ["Si", 0.3333, 0.1667, 0.2119], ["Si", 0.5, 0.5, 0.2119], ["Si", 0.6667, 0.8333, 0.2119], ["Si", 0.5, 1.0, 0.2119], ["Si", 0.6667, 0.3333, 0.2119], ["Si", 0.8333, 0.6667, 0.2119], ["Si", 0.8333, 0.1667, 0.2119], ["C", 0.1667, 0.6667, 0.2252], ["C", 0.3333, 0.0, 0.2252], ["C", 0.1667, 0.1667, 0.2252], ["C", 0.3333, 0.5, 0.2252], ["C", 0.5, 0.8333, 0.2252], ["C", 0.5, 0.3333, 0.2252], ["C", 0.6667, 0.6667, 0.2252], ["C", 0.8333, 0.0, 0.2252], ["C", 0.6667, 0.1667, 0.2252], ["C", 0.8333, 0.5, 0.2252], ["C", 0.0, 0.8333, 0.2252], ["C", 0.0, 0.3333, 0.2252], ["H", 0.1667, 0.6667, 0.2477], ["H", 0.3333, 0.0, 0.2477], ["H", 0.1667, 0.1667, 0.2477], ["H", 0.3333, 0.5, 0.2477], ["H", 0.5, 0.8333, 0.2477], ["H", 0.5, 0.3333, 0.2477], ["H", 0.6667, 0.6667, 0.2477], ["H", 0.8333, 0.0, 0.2477], ["H", 0.6667, 0.1667, 0.2477], ["H", 0.8333, 0.5, 0.2477], ["H", 0.0, 0.8333, 0.2477], ["H", 0.0, 0.3333, 0.2477], ["O", 0.3063, 0.0284, 0.9124], ["O", 0.0122, 0.8187, 0.9183], ["O", 0.3075, 0.747, 0.8121], ["Nb", 0.4204, 0.1424, 0.7789], ["Si", 0.2604, 0.3246, 0.6886], ["Si", 0.3966, 0.0868, 0.633], ["O", 0.5015, 0.0547, 0.8001], ["O", 0.3745, 0.2841, 0.7035], ["Nb", 0.2683, 0.8811, 0.8832], ["Nb", 0.8452, 0.3856, 0.8156], ["O", 0.2409, 0.988, 0.6499], ["O", 0.7622, 0.153, 0.7464], ["O", 0.3188, 0.661, 0.965], ["O", 0.7682, 0.0102, 0.9253], ["O", 0.3376, 0.6622, 0.6101], ["O", 0.6889, 0.4111, 0.8188], ["O", 0.6718, 0.3586, 0.9655], ["O", 0.1704, 0.342, 0.6104], ["O", 0.0867, 0.8048, 0.8106], ["Si", 0.1515, 0.7028, 0.7981], ["Nb", 0.0154, 0.8397, 0.8448], ["O", 0.1745, 0.7203, 0.7645], ["O", 0.9878, 0.5095, 0.611], ["Nb", 0.3135, 0.8579, 0.7374], ["Nb", 0.3969, 0.6934, 0.841], ["Nb", 0.8505, 0.5176, 0.6373], ["O", 0.0987, 0.1087, 0.9185], ["O", 0.6655, 0.8422, 0.968], ["O", 0.0361, 0.5406, 0.8083], ["O", 0.6487, 0.8933, 0.8128], ["O", 0.2454, 0.5723, 0.8625], ["O", 0.6931, 0.4585, 0.7173], ["Nb", 0.6566, 0.019, 0.7849], ["Si", 0.6788, 0.5059, 0.9528], ["Nb", 0.1736, 0.0022, 0.9403], ["O", 0.8227, 0.1294, 0.6129], ["O", 0.8335, 0.4237, 0.7724], ["O", 0.6995, 0.3666, 0.612], ["Si", 0.7557, 0.9827, 0.6326], ["Nb", 0.9018, 0.6452, 0.9014], ["O", 0.5387, 0.9976, 0.9643], ["O", 0.9995, 0.9991, 0.9657], ["O", 0.9355, 0.4698, 0.6662], ["O", 0.1518, 0.8203, 0.608], ["O", 0.2803, 0.0035, 0.7522], ["O", 0.5902, 0.7602, 0.8571], ["O", 0.5647, 0.2441, 0.7553], ["O", 0.9076, 0.3804, 0.8531], ["O", 0.9517, 0.4187, 0.7201], ["Si", 0.7784, 0.0166, 0.7327], ["O", 0.0889, 0.7265, 0.8686], ["O", 0.1096, 0.1881, 0.6765], ["O", 0.4636, 0.0101, 0.6124], ["O", 0.1651, 0.8483, 0.9651], ["O", 0.8718, 0.9775, 0.6557], ["O", 0.8173, 0.6476, 0.9671], ["Nb", 0.7736, 0.3535, 0.7378], ["O", 0.3962, 0.2704, 0.801], ["O", 0.9563, 0.2696, 0.9096], ["O", 0.6482, 0.936, 0.7098], ["O", 0.3527, 0.1768, 0.6111], ["O", 0.1948, 0.6933, 0.7089], ["O", 0.6906, 0.8452, 0.6113], ["O", 0.2078, 0.5413, 0.6578], ["Nb", 0.602, 0.0445, 0.6846], ["O", 0.3082, 0.1471, 0.9654], ["O", 0.0104, 0.9869, 0.6094], ["O", 0.1166, 0.2967, 0.9643], ["Si", 0.9349, 0.0983, 0.682], ["O", 0.4771, 0.9009, 0.7565], ["O", 0.9934, 0.5401, 0.9095], ["O", 0.5096, 0.1676, 0.6587], ["O", 0.2069, 0.4794, 0.9143], ["O", 0.1787, 0.9859, 0.8603], ["Nb", 0.5674, 0.3438, 0.6882], ["O", 0.8477, 0.6881, 0.8665], ["O", 0.6476, 0.2264, 0.7023], ["O", 0.5638, 0.5203, 0.7696], ["O", 0.958, 0.7168, 0.6577], ["O", 0.4081, 0.8815, 0.8621], ["O", 0.8585, 0.6782, 0.6104], ["O", 0.3654, 0.4173, 0.6624], ["Nb", 0.5487, 0.4887, 0.8046], ["O", 0.2058, 0.4194, 0.7062], ["O", 0.416, 0.9497, 0.7017], ["O", 0.8322, 0.1686, 0.6801], ["O", 0.5317, 0.5017, 0.9646], ["Nb", 0.0656, 0.3944, 0.8774], ["O", 0.4194, 0.5558, 0.8194], ["O", 0.1022, 0.2745, 0.8614], ["Nb", 0.1722, 0.5945, 0.9361], ["Nb", 0.0543, 0.8708, 0.634], ["O", 0.4794, 0.5079, 0.6108], ["O", 0.8877, 0.919, 0.8395], ["Nb", 0.9762, 0.1587, 0.9364], ["O", 0.7149, 0.53, 0.9196], ["O", 0.2633, 0.7649, 0.914], ["O", 0.9208, 0.0441, 0.715], ["O", 0.7915, 0.1923, 0.8032], ["O", 0.0183, 0.5087, 0.9654], ["O", 0.8199, 0.1402, 0.9683], ["O", 0.7095, 0.6766, 0.8169], ["Nb", 0.3124, 0.4966, 0.6309], ["Nb", 0.1032, 0.5163, 0.6925], ["O", 0.6691, 0.4691, 0.66], ["Si", 0.7158, 0.8118, 0.8331], ["Si", 0.6802, 0.9872, 0.9538], ["O", 0.7488, 0.9315, 0.7621], ["O", 0.6155, 0.9598, 0.6507]]}, "definitions": "The barrier for holes is the channel's valence edge less the insulator's, and that for electrons is the insulator's conduction edge less the channel's. By our own rule, the glass's valence edge passes over one filled level for every 20 anions, which in oxides usually puts it 0.2 to 0.7 eV under the highest, and with nitrogen can put it further. Its conduction edge passes over up to as many empty levels that are spread over fewer than ten atoms.", "run_times": ["r²SCAN and HSE06 on the channel's crystal (8 atoms): 8 s on 16 vCPUs (Intel Xeon).", "melt, quench and vibrations of the glass with PET-MAD, 6 runs (104 atoms): 1,826 to 2,383 s each on 4 vCPUs (AMD EPYC, Intel Xeon).", "r²SCAN relaxation of the glass in the DFT code, 6 runs (104 atoms): 190 to 416 s each on 16 vCPUs (AMD EPYC).", "levels of the glass in the DFT code, once with HSE06 and twice with dielectric-dependent PBE0, 6 runs (104 atoms): 345 to 528 s each on 16 vCPUs (AMD EPYC).", "melt and quench of the insulator on the channel with PET-MAD, 10 runs (277 atoms): 745 to 1,932 s each on 16 vCPUs (AMD EPYC, Intel Xeon).", "r²SCAN relaxation of the stack in the DFT code, 10 runs (373 atoms): 228 to 494 s each on 16 vCPUs (AMD EPYC, Intel Xeon)."]}